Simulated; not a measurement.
{"formula": "MnGa2Br8", "space_group": "C2/m", "property": "refractive index and optical absorption", "method": {"name": "r²SCAN+U+rVV10 by independent particles, moved to HSE06's gap, without excitons, local fields, phonons or spin–orbit coupling", "program": "dft", "known_error": "We have no test on magnets, and in our tests on 54 other crystals with direct gaps over 1.2 eV, it missed the refractive index measured below the gap by 3% on average."}, "notes": ["In a magnet one shift for all transitions is crude, and those within an ion's own shell, which colour many such crystals, are missing. Local fields would lower the index and the absorption most for light polarised perpendicular to its chains.", "The onsets share the error of HSE06's gap. We have no test on such magnets, and in our tests on 44 magnetic insulators of 3d metals HSE06 missed the measured gap by 0.7 eV on average.", "The remaining notes are on the crystal's structure and ground state.", "In our tests on five chlorides and bromides, the gap in r²SCAN with a U was up to 1.5 eV too narrow.", "r²SCAN+U+rVV10 can choose the wrong magnetic order, or give one to a crystal that really has none."], "values": {"refractive_index_at_long_wavelengths": 1.88, "electronic_permittivity": 3.55, "refractive_index_at_589_nm": 1.93, "refractive_index_at_589_nm_by_polarisation": {"along b": 1.88, "at 39° from a": 1.94, "at 36° from c": 1.96}, "birefringence_at_long_wavelengths": 0.072, "birefringence_at_589_nm": 0.08, "abbe_number": 27, "onset_of_direct_absorption_at_1_per_μm_eV": 4.26, "onset_above_band_gap_eV": 0.28, "onset_of_direct_absorption_at_10_per_μm_eV": 5.06, "direct_absorption_at_589_nm_per_μm": 0, "efficiency_of_an_ideal_solar_cell_0.5_μm_thick_by_direct_absorption_percent": 0.0}, "structure": {"cell": {"a": 13.346, "b": 8.036, "c": 6.313, "beta": 92.99}, "sites": [["Mn", "2a", 0, 0, 0], ["Ga", "4i", 0.1782, 0, 0.6227], ["Br", "4i", 0.1747, 0, 0.2501], ["Br", "4i", 0.3428, 0, 0.7417], ["Br", "8j", 0.086, 0.2266, 0.7558]], "relaxed_in": "r²SCAN+U+rVV10 (U = 1.7 eV on Mn)", "starting_structure": "a calculated one, made by putting other elements into a structure from the Materials Project or the Crystallography Open Database and relaxing it with the learned potential PET-OMat"}, "ground_state": {"method": "r²SCAN+U+rVV10", "program": "dft", "energy_above_hull_meV_per_atom": 0, "magnetic_order": "antiferromagnetic"}, "notes_on_the_results": {"notes": ["Every transition is moved up by 0.75 eV, which makes the least direct gap 3.97 eV, as in HSE06. That is also its band gap.", "The transition across r²SCAN+U+rVV10's least direct gap is forbidden or nearly so: its Kane energy 2|p|²/m is under 0.01 eV. The first transition at that point whose mean Kane energy is 1 eV or more lies 0.29 eV higher.", "Some polarisation reaches 1 per μm at 4.21 eV, and at 4.44 eV all of them do, a spread of 0.23 eV. The first polarisation lies along b and the last at 12° from a, 90° apart.", "Up to 11 eV, the mean ε₂, smoothed by 0.1 eV, has a peak of 5.3 at 9.4 eV."]}, "run_times": {"this_property": ["HSE06 single point with band energies (22 atoms, 12 k-points, bands at 5 k-points, spin-polarised): 58 s on 32 vCPUs (Intel Xeon).", "r²SCAN+U+rVV10 single point with independent-particle optics (22 atoms, 72 k-points, 225 bands, k·p interpolation between the k-points, spin-polarised): 2.8 min on 16 vCPUs (Intel Xeon).", "r²SCAN+U+rVV10 single point with independent-particle optics (22 atoms, 72 k-points, 1 k-point for the optics, 59 empty bands, spin-polarised): 70 s on 16 vCPUs (Intel Xeon).", "Together these used 94 vCPU-minutes."]}}